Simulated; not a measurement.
{"formula": "ZnO", "space_group": "P6_3mc", "property": "Seebeck coefficient against doping and temperature", "of": {"carriers": "electrons"}, "method": {"name": "Boltzmann equation at a constant relaxation time, on r²SCAN's bands with spin–orbit coupling", "program": "The DFT code and BoltzTraP2 26.3.1", "known_error": "In our only tests with gaps over 1 eV in r²SCAN, on three oxides and TiCoSb, whose gaps reach 2.2 eV, it fell short of all 14 measured coefficients, typically by a third. Our checks add no k-points between the lines that a note describes, so a value can occasionally be off by several times what they show, above all where many bands cross near an edge, as in a supercell."}, "notes": ["Each mass is that of one parabolic band with as many electrons and the same conductivity or Seebeck coefficient.", "The values without an axis are for grains of all orientations side by side.", "While one sign of carrier conducts, the coefficient depends on how the relaxation time changes with energy, and not on its length. The second set of values has scattering in proportion to the density of states, which in doped crystals missed measurements by more, nearly always falling short, and sometimes had the wrong sign.", "The highest power factor is sought among the dopings of 10¹⁷ to 10²¹ per cm³ that give the coefficient the carriers' own sign, and leave the Fermi level within 0.5 eV of the gap.", "Doping only moves the Fermi level in the static crystal's bands, which is crude at 10²¹ per cm³. Phonon drag and polarons are left out, and whether the crystal can be so doped or so heated isn't calculated.", "The remaining notes are on the crystal's structure and ground state.", "A crystal with this formula and space group has been made, but this one began from another, predicted structure, and needn't have the same arrangement of atoms.", "The gap of an oxide of Zn, Cd, In or tetravalent Sn in r²SCAN is often half the real one."], "values": {"net_doping_per_cm3": [1e+18, 1e+19, 1e+20, 1e+21], "seebeck_coefficient_microvolt_per_K": {"300 K": [-280, -113, -32, null], "600 K": [-374, -188, -64, null], "900 K": [-430, -240, -92, null]}, "seebeck_coefficient_with_scattering_by_density_of_states_microvolt_per_K": {"300 K": [-232, -74, null, null], "600 K": [-318, -136, null, null], "900 K": [-371, -182, -46, null]}, "seebeck_coefficient_by_axis_microvolt_per_K": {"a": {"300 K": [-281, -113, -32, null], "600 K": [-373, -188, -63, null], "900 K": [-430, -240, -91, null]}, "c": {"300 K": [-280, -113, null, null], "600 K": [-374, -188, null, null], "900 K": [-431, -241, null, null]}}, "conductivity_over_relaxation_time_1e18_per_ohm_m_s": {"300 K": [0.14, 1.3, 10, null], "600 K": [0.13, 1.3, 10, null], "900 K": [0.12, 1.2, 10, null]}, "conductivity_over_relaxation_time_by_axis_1e18_per_ohm_m_s": {"a": {"300 K": [0.14, 1.3, 10, null], "600 K": [0.13, 1.3, 10, null], "900 K": [0.12, 1.2, 9.9, null]}, "c": {"300 K": [0.14, 1.3, 10, null], "600 K": [0.13, 1.3, 10, null], "900 K": [0.12, 1.2, 10, null]}}, "undoped_seebeck_coefficient_microvolt_per_K": {"600 K": -802, "900 K": -531}, "undoped_seebeck_coefficient_with_scattering_by_density_of_states_microvolt_per_K": {"600 K": -932, "900 K": -608}, "undoped_seebeck_coefficient_by_axis_microvolt_per_K": {"a": {"600 K": -781, "900 K": -512}, "c": {"600 K": -845, "900 K": -570}}, "undoped_conductivity_over_relaxation_time_1e18_per_ohm_m_s": {"600 K": 0.00011, "900 K": 0.0081}, "undoped_conductivity_over_relaxation_time_by_axis_1e18_per_ohm_m_s": {"a": {"600 K": 0.00011, "900 K": 0.0082}, "c": {"600 K": 0.00011, "900 K": 0.008}}, "undoped_carriers_of_each_sign_per_cm3": {"600 K": 760000000000000.0, "900 K": 6.1e+16}, "fermi_level_above_the_conduction_band_bottom_eV": {"300 K": [-0.01, 0.08, 0.34, null], "600 K": [-0.09, 0.05, 0.33, null], "900 K": [-0.19, 0.0, 0.32, null]}, "conductivity_mass_in_electron_masses": {"300 K": [0.2, 0.21, 0.28, null], "600 K": [0.22, 0.22, 0.28, null], "900 K": [0.23, 0.24, 0.28, null]}, "seebeck_mass_in_electron_masses": {"300 K": [0.19, 0.19, 0.23, null], "600 K": [0.2, 0.2, 0.23, null], "900 K": [0.21, 0.21, 0.23, null]}, "highest_power_factor_over_relaxation_time_1e10_W_per_m_K2_s": {"300 K": 1.7, "600 K": 4.8, "900 K": null}, "doping_at_that_power_factor_per_cm3": {"300 K": 7e+18, "600 K": 2e+19, "900 K": null}, "seebeck_coefficient_at_that_power_factor_microvolt_per_K": {"300 K": -134, "600 K": -133, "900 K": null}, "gap_of_these_bands_eV": 1.14}, "structure": {"cell": {"a": 3.224, "c": 15.732}, "sites": [["Zn", "2a", 0, 0, 0], ["Zn", "2b", "1/3", "2/3", 0.1665], ["Zn", "2b", "1/3", "2/3", 0.8333], ["O", "2a", 0, 0, 0.1252], ["O", "2b", "1/3", "2/3", 0.292], ["O", "2b", "1/3", "2/3", 0.9588]], "relaxed_in": "r²SCAN", "starting_structure": "a calculated one from the Open Quantum Materials Database"}, "ground_state": {"method": "r²SCAN", "program": "dft", "energy_above_hull_meV_per_atom": 6, "magnetic_order": "none"}, "notes_on_the_results": {"notes": ["The bands have a gap of 1.14 eV, against a gap of 1.16 eV without spin–orbit coupling.", "The sums count the calculated bands' states within 1.2 eV of the band edges, with BoltzTraP2's limit on the Fermi function's argument (fd._FD_XMAX) set to 60. For the second set, our script finds the mean squared velocity at each energy in bins of 0.005 meV, on up to eight randomly shifted k-meshes.", "BoltzTraP2 interpolated the bands from 112 k-points that symmetry leaves distinct, and misses further points near the edges by about 2 meV. The crystal's lattice planes lie up to 15.7 Å apart, so each k-point near a band edge was put on a line of 12 across the zone, at right angles to those planes. As a check, the sums were repeated with lines of half as many, and with a Fourier series that is smoother from one line to the next, each time with other random shifts. That changes the given tables of Seebeck coefficients and conductivities by 5% or less, with a coefficient's size taken as at least 86 μV/K and at most 500. Any that it changes by over 5%, or doesn't give, is null, as is an axis's coefficient wherever its conductivity is. So is any mass or power factor that rests on one, or itself changes by over 10%, or whose best doping isn't settled.", "The undoped values hang on the gap, and the coefficient above all on the assumption that electrons and holes have the same relaxation time. At 600 and 900 K they hold only for a perfect crystal, since a real one's defects can outnumber so few carriers. At 300 K so few carriers cross the gap that they aren't given.", "A Seebeck coefficient is also null where the Fermi level would lie over 0.5 eV beyond the gap, which wasn't calculated.", "The remaining notes are on the crystal's structure and ground state.", "The crystal lies 6 meV per atom above another structure of this formula, a measured one (COD 2300450) in space group P6_3mc too but with its atoms arranged differently."]}, "run_times": {"this_property": ["r²SCAN+SOC single point with band energies, 2 runs (12 atoms, 98 k-points): 10 s (bands at 26 k-points) and 12 s (bands at 38 k-points) on 16 vCPUs (AMD EPYC).", "r²SCAN+SOC single point with band energies (12 atoms, 98 k-points, bands at 6 k-points): 18 s on 4 vCPUs (AMD EPYC).", "r²SCAN+SOC single point with band energies (12 atoms, 98 k-points, bands at 68 k-points): 2.5 min on 4 vCPUs (Intel Xeon).", "BoltzTraP2, band interpolation and Boltzmann transport, 3 runs (12 atoms, 32 bands): from 46 s (112 irreducible k-points) to 58 s (76 irreducible k-points) on 4 vCPUs (AMD EPYC), summing to 2.5 min.", "Together these used 27 vCPU-minutes."]}}